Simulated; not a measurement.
{"formula": "K2TbDySe4", "space_group": "P2/m", "property": "effective masses", "method": {"name": "r²SCAN+rVV10 without spin–orbit coupling or phonons, as the bare bands' conductivity masses, averaged over each edge's carriers at 300 K", "program": "Our DFT code and BoltzTraP2 26.3.1", "known_error": "We have no test with 4f electrons in the core, and in our tests against HSE06 with spin–orbit coupling, r²SCAN's mean masses were 8% off for the electrons of 12 semiconductors and 13% off for the holes of nine, which were mostly too light."}, "notes": ["A carrier's mass is the harmonic mean over directions.", "The distance to the next band is the least at one k-point, among the states within 0.1 eV of the edge.", "Real 4f levels, which are left out, can lie within the gap, and then take the place of a band edge.", "Coordinates of k are in the reciprocal axes of the conventional cell.", "The remaining notes are on the crystal's structure and ground state.", "Tb and Dy are calculated as trivalent, with their 4f electrons held in the core, so those moments and levels are left out. Their PAW files are pslibrary's, regenerated with an added f projector that was set by agreement with VASP.", "The gap in r²SCAN+rVV10 is usually too narrow, but the 4f levels that are left out, above all Pr's and Tb's, can really lie inside a wide gap, and make the real one narrower still."], "structure": {"cell": {"a": 7.233, "b": 4.174, "c": 7.929, "beta": 107.7}, "sites": [["K", "1a", 0, 0, 0], ["K", "1e", 0.5, 0.5, 0], ["Tb", "1f", 0, 0.5, 0.5], ["Dy", "1g", 0.5, 0, 0.5], ["Se", "2m", 0.2372, 0, 0.7083], ["Se", "2n", 0.265, 0.5, 0.2922]], "relaxed_in": "r²SCAN+rVV10", "starting_structure": "a calculated one from the Alexandria database"}, "values": {"electron_mass_mₑ": 0.52, "electron_masses_by_direction_mₑ": {"along b": 0.46, "at 2° from a": 0.47, "at 2° from the normal to the ab plane": 0.72}, "electron_density_of_states_mass_mₑ": 1.3, "effective_density_of_conduction_states_at_300_K_per_cm3": 3.5e+19, "conduction_bottom_at": "zone-boundary point k = (0.5, 0.5, −0.5)", "distance_to_the_next_conduction_band_eV": 0.0, "hole_mass_mₑ": 0.69, "hole_masses_by_direction_mₑ": {"along b": 0.5, "along a": 0.5, "normal to the ab plane": 2.9}, "hole_density_of_states_mass_mₑ": 1.3, "effective_density_of_valence_states_at_300_K_per_cm3": 3.8e+19, "valence_top_at": "Γ", "distance_to_the_next_valence_band_eV": 0.0}, "ground_state": {"method": "r²SCAN+rVV10", "program": "our DFT code", "energy_above_hull_meV_per_atom": 0, "magnetic_order_without_4f_moments": "none"}, "notes_on_the_results": {"notes": ["The conduction band comes within 0.02 eV of its bottom at Γ too.", "Two bands meet at the valence top, to within 5 meV."]}, "run_times": {"this_property": ["Our DFT code, r²SCAN+rVV10 single point with band energies, 5 runs (8 atoms, 48 k-points): from 9 s (bands at 74 k-points) to 18 s (bands at 320 k-points) on 16 vCPUs, summing to 58 s.", "BoltzTraP2, band interpolation and Boltzmann transport (8 atoms, 5 bands, 579 irreducible k-points): 5 s on 4 vCPUs (Intel Xeon).", "Together these used 16 vCPU-minutes."]}}